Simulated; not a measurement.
{"formula": "ScPd2Al", "space_group": "Fm-3m", "property": "vacancy", "of": {"defect": "Al vacancy", "ends_as": "Pd on Al's site beside a vacancy of Pd", "charge": 0}, "method": {"name": "r²SCAN supercell, relaxed in a fixed cell", "program": "dft", "known_error": "In 25 pure metals the vacancy's energy was 0.3 eV from the measured one on average and up to 1.1 eV off; no alloy or metallic compound was checked, and of magnetic compounds only two oxides, whose O vacancies were 0.3 and 0.9 eV too high."}, "notes": ["It is in a supercell of 64 atoms that repeats every 11.0 Å.", "In the compound the chemical potential of Al is at most its element's, and wherever it is lower, the vacancy costs less by as much."], "caution": "The crystal's structure or ground state is in some doubt; see the notes after the results.", "structure": {"cell": {"a": 6.342}, "sites": [["Sc", "4a", 0, 0, 0], ["Pd", "8c", 0.25, 0.25, 0.25], ["Al", "4b", 0.5, 0.5, 0.5]], "relaxed_in": "r²SCAN", "starting_structure": "a calculated one from the Materials Project"}, "values": {"formation_energy_with_its_atom_put_in_its_element_eV": 1.73, "the_same_with_no_atom_moved_eV": 2.75, "element_as": "fcc Al (space group Fm-3m)", "change_of_net_moment_muB": 0.0}, "ground_state": {"method": "r²SCAN", "program": "dft", "energy_above_hull_meV_per_atom": 0, "magnetic_order": "none"}, "notes_on_the_results": {"notes": ["Relaxing moves the nearest atoms: 8 Pd by between 2.71 Å inwards and 0.48 Å outwards; 6 Sc by 0.22 Å inwards on average. One Pd atom moves into the empty site and leaves its own, so the defect is an antisite beside a vacancy of Pd. The distances that shorten by 0.4 Å or more, to under 3.6 Å, are 3 Pd–Sc from 5.26 to 2.96 Å, 3 Pd–Pd from 4.48 to 2.84 Å and 1 Pd–Pd from 5.49 to 3.19 Å.", "One Pd lies 5.3 Å away, about as far as the supercell reaches, yet its bond to one Pd, which is 4.5 Å from the defect, goes from 3.17 to 3.30 Å. So the distortion may be that of the defect and its copies together, and a lone one's may differ. Those distances are from the nearer of the moved atom's old and new sites. A learned potential (PET-OMat) gave DFT its first guess, and found no other low minimum by pushing the atoms around this vacancy. The potential also relaxed nearby atoms of other elements into the empty site. Only its lowest result was a further starting structure for DFT, with one Pd moved in from 2.7 Å away. That led to the lowest form. A form with the site still empty could persist behind a barrier, which wasn't calculated. Such a search can miss a still lower form. Also relaxed: the same site from its first guess, 0.89 eV higher (its largest move is Pd's 0.08 Å).", "The remaining notes are on the crystal's structure and ground state.", "Learned potentials relaxed some other structures of this formula and put them higher, and DFT didn't calculate them, so one may still be lower."]}, "run_times": {"this_property": ["The learned potential PET-OMat, relaxations of a supercell with a vacancy (63 atoms, 1 defect position): 42 s on 16 vCPUs (AMD EPYC).", "r²SCAN relaxation in a fixed cell (63 atoms, 3×3×3 k-mesh, 3 steps): 15 s on 16 vCPUs (AMD EPYC).", "r²SCAN single point, 4 runs (63 atoms): from 13 s (3×3×3 k-mesh) to 36 s (6×6×6 k-mesh) on 16 vCPUs (AMD EPYC), summing to 1.7 min.", "r²SCAN single point, 4 runs: from 3 s (4 atoms, 432 k-points) to 11 min (63 atoms, 3×3×3 k-mesh, spin-polarised) on 4 vCPUs (Intel Xeon), summing to 15 min.", "r²SCAN single point (63 atoms, 6×6×6 k-mesh): 5.2 min on 16 vCPUs (Intel Xeon).", "r²SCAN relaxation in a fixed cell, 2 runs (3×3×3 k-mesh, 5 steps): 8.7 min (63 atoms) and 9.3 min (64 atoms) on 4 vCPUs (Intel Xeon).", "Together these used 4.3 vCPU-hours.", "Its runs, timed or not, include those on the perfect crystal, but not any shared ones behind its element's energy.", "Besides those, the learned potential PET-OMat, relaxations with an atom of another element moved into the empty site: 7 min on 16 vCPUs (AMD EPYC), for 64 vacancies at once."]}}